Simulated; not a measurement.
{"formula": "NbTe2", "space_group": "C2/m", "property": "surface energy and work function", "of": {"face": "(2 0 -1)", "termination": "Te, with Te at 0.10 Å and Te at 0.59 Å beneath it as cut"}, "method": {"name": "r²SCAN+rVV10 on a slab", "program": "dft", "known_error": "In our r²SCAN tests, work functions were 0.2 eV too low on average and up to 0.7 (37 faces of 16 crystals), and five elements' mean surface energies within 21% of measurement; compounds' are untested."}, "notes": ["The surface stress is rough: in our test on one face of a metal, it went from 0.8 to 1.9 N/m with the mesh and the thickness.", "Layers, chains or molecules can stay where the learned potential left them, with forces under the limit, so the outer atoms' moves are unsure.", "The cut breaks no bond between nearest neighbours.", "The slab is bare and stoichiometric. A learned potential (PET-OMat) chose its cut and starting positions, from which r²SCAN+rVV10 relaxed it. A reconstruction may have been missed, and no other thickness was tried.", "The values leave out spin–orbit coupling."], "values": {"surface_energy_J_per_m2": 0.23, "cleavage_energy_meV_per_A2": 29.2, "work_function_eV": 5.04, "tensile_surface_stress_averaged_over_directions_N_per_m": 0.5, "outer_atoms_move_out_from_slab_middle_A": {"Te": 0.0}}, "structure": {"cell": {"a": 14.747, "b": 3.677, "c": 9.447, "beta": 110.58}, "sites": [["Nb", "2a", 0, 0, 0], ["Nb", "4i", 0.362, 0, 0.7107], ["Te", "4i", 0.0041, 0, 0.3067], ["Te", "4i", 0.2956, 0, 0.381], ["Te", "4i", 0.3516, 0, 0.9874]], "relaxed_in": "r²SCAN+rVV10", "starting_structure": "a measured one from the Crystallography Open Database", "slab": {"atoms": 18, "thickness_A": 13.4, "surface_cell": {"a": 3.68, "b": 9.9, "gamma": 79.3}}}, "ground_state": {"method": "r²SCAN+rVV10", "program": "dft", "energy_above_hull_meV_per_atom": 0, "magnetic_order": "none"}, "run_times": {"this_property": ["The learned potential PET-OMat, first guess at the structure, which DFT may not use (9 atoms): 12 s on 4 vCPUs (AMD EPYC).", "The learned potential PET-OMat, screening and relaxations of candidate slabs, 3 runs (at most 112 atoms): from 50 s (1 face) to 2.5 min (14 faces) on 16 vCPUs, summing to 4.2 min.", "r²SCAN+rVV10 relaxation in a fixed cell, 3 runs (cell with vacuum): from 86 s (18 atoms, 40 k-points, 3 steps) to 9.7 min (27 atoms, 30 k-points, 6 steps) on 16 vCPUs (AMD EPYC), summing to 15 min.", "r²SCAN+rVV10 single point, 6 runs: from 22 s (9 atoms, 900 k-points) to 2.6 min (27 atoms, 60 k-points, cell with vacuum) on 16 vCPUs (AMD EPYC), summing to 6.1 min.", "Together these used 6.8 vCPU-hours.", "These runs were for 3 cuts of its faces together."]}}